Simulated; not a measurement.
{"formula": "TlPdGaF6", "space_group": "P312", "property": "effective masses", "method": {"name": "r²SCAN without spin–orbit coupling or phonons, as the bare bands' conductivity masses, averaged over each edge's carriers at 300 K", "program": "The DFT code and BoltzTraP2 26.3.1"}, "notes": ["A carrier's mass is the harmonic mean over directions.", "The distance to the next band is the least at one k-point, among the states within 0.1 eV of the edge.", "The masses are averaged over magnetic domains.", "Spin–orbit coupling on its heavy atoms can change the masses markedly.", "The moments are held in their order, which a real crystal may have lost at 300 K. Another order, even of nearly the same energy, can halve or double a heavy mass.", "Values are capped at 50 mₑ. A heavier mass is only rough, and the interpolation's noise can make it far too light.", "The remaining notes are on the crystal's structure and ground state.", "r²SCAN can choose the wrong magnetic order, or give one to a crystal that really has none."], "caution": "Some of these results are doubtful; see the notes after them.", "values": {"electron_mass_mₑ": 32, "electron_masses_by_direction_mₑ": {"in the ab plane": 26, "along c": "over 50"}, "electron_density_of_states_mass_mₑ": 21, "effective_density_of_conduction_states_at_300_K_per_cm3": 2.4e+21, "distance_to_the_next_conduction_band_of_its_spin_eV": 0.0, "hole_mass_mₑ": 7.9, "hole_masses_by_direction_mₑ": {"in the ab plane": 7.8, "along c": 8.2}, "hole_density_of_states_mass_mₑ": 8.6, "effective_density_of_valence_states_at_300_K_per_cm3": 6.3e+20, "distance_to_the_next_valence_band_of_its_spin_eV": 0.02}, "structure": {"cell": {"a": 5.483, "c": 5.925}, "sites": [["Tl", "1a", 0, 0, 0], ["Pd", "1d", "1/3", "2/3", 0.5], ["Ga", "1f", "2/3", "1/3", 0.5], ["F", "6l", 0.3895, 0.0382, 0.6814]], "relaxed_in": "r²SCAN", "starting_structure": "a calculated one from the Alexandria database"}, "ground_state": {"method": "r²SCAN", "program": "dft", "energy_above_hull_meV_per_atom": 35, "magnetic_order": "antiferromagnetic"}, "notes_on_the_results": {"notes": ["Electrons: 26.4 mₑ in the ab plane and 59 along c, with a harmonic mean of 32.4. Their density-of-states mass, with all bands and valleys, is 20.9 mₑ. At the edge's own wavevector, the next band of its spin lies 0.08 eV higher. Among the states within 0.1 eV of the edge, that vertical distance falls to zero.", "The magnetic cell is twice as large as the crystal's primitive cell. That folds the bands, so the next band can be the same one, brought from another wavevector.", "The remaining notes are on the crystal's structure and ground state.", "Without a U, the gap in r²SCAN of a compound with moments on an open d shell can be several times too narrow."], "on_the_method": {"known_error": "We have no test on magnets or on bands as narrow as its electrons' and holes', whose masses depend strongly on the functional, and whose real carriers often hop as small polarons."}}, "run_times": {"this_property": ["r²SCAN single point with band energies, 5 runs (18 atoms, 192 k-points, spin-polarised): from 52 s (bands at 2 k-points) to 2.7 min (bands at 320 k-points) on 16 vCPUs, summing to 9.0 min.", "BoltzTraP2, band interpolation and Boltzmann transport (18 atoms, 14 bands, 315 irreducible k-points): 8 s on 4 vCPUs (AMD EPYC).", "Together these used 2.4 vCPU-hours."]}}